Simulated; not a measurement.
{"formula": "C12H21N2NaS", "space_group": "P-1", "property": "Bader charges", "method": {"name": "r²SCAN+rVV10, with Bader's analysis of the density", "program": "our DFT code", "known_error": "In our tests on over 100 crystals, our DFT code's and VASP's mean charges of an element differed by 0.01 e in the median, and by about 0.3 e at most, in perchlorates, where our DFT code's match a calculation with all the electrons."}, "notes": ["Sites are numbered by element in the order of the structure's list, and are given only where an element's atoms differ by 0.05 e or more.", "A Bader charge is not an oxidation state: in a salt it's usually smaller, and in an alloy it also counts how the atoms share the space.", "Our own script averages the atoms' charges, and gives any maximum of the density on a bond between two like atoms of a non-metal or metalloid to those atoms.", "The remaining notes are on the crystal's structure and ground state.", "The gap in r²SCAN+rVV10 is typically 20 to 30% too narrow, by our tests."], "structure": {"cell": {"a": 5.891, "b": 10.936, "c": 11.636, "alpha": 62.13, "beta": 87.03, "gamma": 81.14}, "sites": [["Na", "2i", 0.2085, 0.1532, 0.4073], ["C", "2i", 0.0148, 0.1109, 0.8023], ["C", "2i", 0.0204, 0.8911, 0.3139], ["C", "2i", 0.0787, 0.5211, 0.6971], ["C", "2i", 0.169, 0.8552, 0.1327], ["C", "2i", 0.1754, 0.2178, 0.0876], ["C", "2i", 0.2359, 0.4093, 0.1206], ["C", "2i", 0.2416, 0.8589, 0.3703], ["C", "2i", 0.2565, 0.4448, 0.4256], ["C", "2i", 0.2977, 0.4606, 0.2139], ["C", "2i", 0.3892, 0.8239, 0.1862], ["C", "2i", 0.425, 0.8258, 0.3023], ["C", "2i", 0.4578, 0.7807, 0.8383], ["N", "2i", 0.1603, 0.4123, 0.3314], ["N", "2i", 0.2954, 0.2583, 0.1681], ["H", "2i", -0.0097, 0.2359, 0.0993], ["H", "2i", 0.0511, 0.4354, 0.1008], ["H", "2i", 0.0936, 0.4064, 0.7377], ["H", "2i", 0.1257, 0.077, 0.6403], ["H", "2i", 0.1572, 0.5447, 0.7658], ["H", "2i", 0.1406, 0.855, 0.0415], ["H", "2i", 0.1873, 0.0836, 0.8436], ["H", "2i", 0.1758, 0.5627, 0.608], ["H", "2i", 0.1593, 0.4034, 0.5149], ["H", "2i", 0.2277, 0.1071, 0.1167], ["H", "2i", 0.2124, 0.2788, -0.0165], ["H", "2i", 0.2484, 0.5585, 0.3887], ["H", "2i", 0.2778, 0.576, 0.1621], ["H", "2i", 0.3181, 0.4666, 0.0263], ["H", "2i", 0.3622, 0.7514, 0.7795], ["H", "2i", 0.3998, 0.73, 0.9397], ["H", "2i", 0.435, 0.395, 0.4478], ["H", "2i", 0.4025, 0.1995, 0.6574], ["H", "2i", 0.4184, 0.8939, 0.8005], ["H", "2i", 0.4778, 0.4229, 0.2454], ["H", "2i", 0.4648, 0.2029, 0.8629], ["S", "2i", 0.2879, 0.8598, 0.5177]], "relaxed_in": "r²SCAN+rVV10", "starting_structure": "a measured one from the Crystallography Open Database"}, "values": {"mean_charges_e": {"Na": 0.87, "C": 0.12, "N": -1.1, "H": 0.02, "S": -0.55}, "charges_of_unlike_sites_e": {"C1": -0.06, "C2": -0.05, "C3": 0.32, "C4": -0.05, "C5": 0.32, "C6": 0.34, "C7": -0.17, "C8": 0.3, "C9": 0.34, "C10": -0.07, "C11": -0.05, "C12": 0.31, "H1": 0.01, "H2": 0.01, "H3": 0.0, "H4": 0.01, "H5": 0.0, "H6": 0.03, "H7": 0.04, "H8": 0.04, "H9": 0.02, "H10": 0.05, "H11": -0.01, "H12": 0.01, "H13": 0.0, "H14": -0.02, "H15": 0.04, "H16": -0.02, "H17": 0.04, "H18": 0.04, "H19": 0.04, "H20": 0.03, "H21": 0.03}, "mean_basin_volumes_Å3": {"Na": 10.0, "C": 9.9, "N": 11.2, "H": 6.7, "S": 33.7}}, "ground_state": {"method": "r²SCAN+rVV10", "program": "our DFT code", "energy_above_hull_meV_per_atom": 129, "magnetic_order": "none"}, "notes_on_the_results": {"notes": ["The remaining notes are on the crystal's structure and ground state.", "Its volume ends 6% smaller than in the measured structure from which it began. The calculation leaves out thermal and zero-point expansion."]}, "run_times": {"this_property": ["Our DFT code, r²SCAN+rVV10 single point with Bader charges (74 atoms, 72 k-points): 45 s on 16 vCPUs (AMD EPYC)."]}}